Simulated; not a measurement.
{"formula": "CuAlTe2", "space_group": "I-42d", "property": "point defect", "of": {"defect": "interstitial Al"}, "method": {"name": "r²SCAN+rVV10 supercell at one k-point, searched from several starting structures in PBEsol, corrected for its size, and set against HSE06's band edges", "program": "VASP 6.6.1, with our DFT code for the band edges and the permittivity, and pydefect 0.10.1 for the correction", "known_error": "This sort of defect wasn't checked systematically, but donors' levels deeper than 0.1 eV were 0.4 eV from measured ones on average, and anion vacancies' 0.6 eV; formation energies were 0.5 eV off for Schottky and Frenkel pairs, nearly all in halides, and a like calculation of neutral oxygen vacancies was 0.8 eV off."}, "notes": ["Charges from +3 to −3 were calculated, in a supercell of 48 atoms whose images lie 11.2 Å apart. There, at one mean-value k-point, away from Γ, VASP relaxed 15 defect structures with PBEsol, and then, with r²SCAN+rVV10, the best at each charge that the defect held. A relaxation stops, often at its first step in the second functional, once it is predicted to gain under 4 meV more in the first or 8 meV in the second, and that gain is counted. One that runs out of steps may have up to 50 meV left. The size correction (after Kumagai and Oba) uses a static permittivity of 9.9 to 10.3 by axis.", "Each charge's spin was chosen in PBEsol, at a k-point that splits degenerate levels, so a higher one may be the true one. Only its likeliest places were calculated, so a lower one may have been missed. Only the nearest neighbours are listed, so longer bonds may be left out.", "The remaining notes are on the crystal's structure and ground state.", "r²SCAN+rVV10 puts Cu's and Ag's filled d levels too high, so such a compound's gap is typically 0.6 to 1.1 eV too narrow, and can close.", "With spin–orbit coupling a gap in r²SCAN+rVV10 is usually too narrow, so it needn't be nearer the real one than the gap without."], "caution": "Some of these results are doubtful; see the notes after them.", "structure": {"cell": {"a": 6.014, "c": 11.955}, "sites": [["Cu", "4a", 0, 0, 0], ["Al", "4b", 0, 0, 0.5], ["Te", "8d", 0.2408, 0.25, 0.125]], "relaxed_in": "r²SCAN+rVV10", "starting_structure": "a calculated one from the Materials Project"}, "values": {"stable_charges": null, "transition_levels": null, "formation_energy_with_fermi_level_at_valence_band_top_eV": null, "formation_energy_with_fermi_level_in_mid_gap_eV": null}, "ground_state": {"method": "r²SCAN+rVV10", "program": "our DFT code", "energy_above_hull_meV_per_atom": 0, "magnetic_order": "none"}, "notes_on_the_results": {"notes": ["The band edges are HSE06's, by our DFT code, 2.3 eV apart. Aligned by the mean electrostatic potential, HSE06's valence-band top lies 0.48 eV below r²SCAN+rVV10's, and its conduction-band bottom 0.07 eV above r²SCAN+rVV10's, whose gap is 1.71 eV with the supercell's settings. These values leave out spin–orbit coupling, which narrows the ground state's gap by 0.16 eV. Unless it is said below, a deep level stays put while those edges move, so its depth changes by that edge's shift.", "The defect's levels aren't settled, since at a charge of −3 the whole cell rearranged. Started from the same rearrangement, the perfect supercell gains nothing that matters in PBEsol, so the rearrangement is the defect's own, and reaches too far for this cell.", "The study goes on without counting those runs of the defect, so none of the numbers below is settled. As the Fermi level rises through the gap, the defect's charge goes from +2 to +1, then 0, then −2. (+2/+1) lies 0.30 eV above the valence-band top and 1.96 eV below the conduction-band bottom. (+1/0) lies 1.72 eV above the valence-band top and 0.54 eV below the conduction-band bottom. (0/−2) lies 1.97 eV above the valence-band top and 0.29 eV below the conduction-band bottom. It takes more than one electron at once (negative U), and there the charge −1 lies 0.15 eV higher.", "At a charge of +2, with one unpaired electron, it has 2 Cu at 2.46 Å, 2 Al at 2.85 Å and 1 Te at 2.87 Å. At a charge of +1, it has 2 Cu at 2.49 Å, 2 Al at 2.71 to 2.74 Å and 1 Te at 2.83 Å. At a charge of 0, with one unpaired electron and 68% of the atoms' spin on three Al and four Te, it has 2 Cu at 2.51 Å, 2 Al at 2.56 to 2.63 Å and 1 Te at 2.91 Å. At a charge of −2, with one unpaired electron and 48% of the atoms' spin on two Al and three Te, it has 2 Al at 2.64 to 2.69 Å, 2 Te at 2.75 Å and 2 Cu at 2.90 to 2.96 Å, and one Al atom has moved 1.8 Å off its site.", "Formation energy, not settled: 3.04 eV with the Fermi level in mid-gap (1.61 eV at the valence-band top and 3.04 eV at the conduction-band bottom), under the conditions of growth that favour the defect most, with a chemical potential, counted from the element at 0 K, of −0.65 eV for Al, in equilibrium with solid CuAl₅Te₈ (structure by analogy) and solid Cu₃Al from the Materials Project. Under the conditions that favour it least, it costs 0.81 eV more.", "At a charge of 0 the defect can capture a hole from the valence-band top, which frees 1.72 eV. Its luminescence isn't settled, since its levels aren't, so these numbers are only for information. The atoms then move, by 3.1 amu^½ Å in mass-weighted distance, and give 0.24 eV to phonons, so the emission peaks at 1.48 eV. Of that relaxation, 0.03 eV is the correction for the cell's size, mostly for the ions' polarisation beyond it. The motion and its forces are only those within the cell. By the forces that set off that motion, the phonons' mean energy is 28 meV, and so the Huang–Rhys factor is 8.6. That makes the band 0.19 eV wide at half its height in the cold, and 0.27 eV at 300 K. The two states' parabolas cross 2.3 eV up, which is the classical barrier to capture without light. Any error in HSE06's gap passes into these energies.", "At a charge of −3 at least one starting structure didn't settle, or rearranged the whole cell, and is left out. That near the valence-band top, and at so high a charge, (+2/+1) may not lie in the gap at all, given the error of the correction for the cell's size. That near the conduction-band bottom, and at so high a charge, (0/−2) may not lie in the gap at all, given the error of the correction for the cell's size.", "These further numbers aren't settled. Another state at a charge of −3 isn't counted, since the whole cell rearranged. If it is counted, then by r²SCAN+rVV10's own states, at +3, +2, +1, 0, −1, −2 and −3, the uncounted state at a charge of −3 misses being stable by 0.19 eV."]}, "run_times": {"this_property": ["Our DFT code, r²SCAN single point, 2 runs (8 atoms): 8 s (75 k-points) and 12 s (200 k-points) on 4 vCPUs (AMD EPYC).", "Our DFT code, r²SCAN single point with band energies, 3 runs (8 atoms): from 6 s (5×5×5 k-mesh, bands at 4 k-points) to 10 s (75 k-points, bands at 49 k-points) on 4 vCPUs (AMD EPYC), summing to 23 s.", "Our DFT code, HSE06 single point with band energies (8 atoms, 75 k-points, bands at 4 k-points): 73 s on 16 vCPUs (AMD EPYC).", "Our DFT code, r²SCAN DFPT Γ-point phonons, permittivity and Born charges with their ground state (8 atoms, 75 k-points, 7×7×7 k-mesh for the density and further k-points of its own for the field's response): 46 s on 16 vCPUs (AMD EPYC).", "pydefect, finite-size charge corrections, 22 runs: 2 to 4 s each on 4 vCPUs, summing to 55 s.", "Its runs, timed or not, include those on the perfect crystal, and any on an element, but not those behind its hull of competing phases."]}}